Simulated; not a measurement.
{"formula": "Co6NiPt12", "space_group": "R-3", "property": "magnetocrystalline anisotropy and orbital moments", "method": {"name": "r²SCAN with spin–orbit coupling, in the projected form, by second variation, summed by tetrahedra, without the spins' canting", "program": "dft", "known_error": "On 20 ferromagnetic metals in our tests, given their measured structures and orders, it had the measured easy direction for 16 and the anisotropy constant within a factor of two for 10, but another order can reverse its sign. r²SCAN has no unique form for spins that can tilt. On 60 random magnets with small cells, in the DFT code but with smearing, older PAW data and coarser k-meshes, the spin–orbit part in its multicollinear form, which we trust less, differed from the projected form's by a median of 21%, and had the other sign for 6."}, "notes": ["With so heavy an element, second variation can be a third off a self-consistent result.", "The anisotropy is for 0 K, and includes the dipolar energy. We haven't tested the orbital moments against measurements.", "An element's sites are numbered as they come in the structure.", "The remaining notes are on the crystal's structure and ground state.", "r²SCAN puts the magnetic metals Cr, Fe and Co too low in energy beside many of their compounds, so one that has been made can seem unstable, most of all where that element is among its competing phases.", "r²SCAN can give a metal moments that are too large, or that the real one lacks, and can choose the wrong order."], "structure": {"cell": {"a": 11.77, "c": 6.614}, "sites": [["Co", "18f", 0.0344, 0.284, 0.3333], ["Ni", "3a", 0, 0, 0], ["Pt", "18f", 0.0133, 0.1415, 0.6644], ["Pt", "18f", 0.0676, 0.5591, 0.6713]], "relaxed_in": "r²SCAN", "starting_structure": "a calculated one from the Alexandria database"}, "values": {"anisotropy_constant_MJ_per_m3": -1.77, "anisotropy_energy_meV_per_magnetic_atom": -0.42, "easy_plane_at_right_angles_to": "c", "direction_is_clear_of_the_k_point_error": true, "field_that_turns_it_out_of_the_plane_T": 5.8, "spin_magnetisation_T": 0.77, "orbital_moments_μB": {"spins along c": {"Co": 0.048, "Ni": 0.027, "Pt1": 0.085, "Pt2": 0.083}, "spins along a": {"Co": 0.066, "Ni": 0.02, "Pt1": 0.081, "Pt2": 0.081}}}, "ground_state": {"method": "r²SCAN", "program": "dft", "energy_above_hull_meV_per_atom": 49, "magnetic_order": "ferromagnetic"}, "notes_on_the_results": {"notes": ["Spin–orbit coupling is added to the collinear state by second variation. In r²SCAN the spin moments within atomic spheres are Co 2.20, Ni 0.92, Pt1 0.36, Pt2 0.36 μB. The magnetic atoms are taken to be those of Co and Ni.", "The spins lie in the plane at right angles to c. Along c they cost 0.42 meV per magnetic atom more, so K = −1.77 MJ/m³, to within about 0.19 from the k-points and how they are summed.", "In meV per magnetic atom, the energy along a less that along c is made of −0.333 from spin–orbit coupling in second variation with smearing, −0.092 from removing the smearing and +0.007 from the dipolar fields between the atoms (without a sample's shape). Half the change in each element's spin–orbit energy is Co −0.090, Ni −0.013, Pt −0.111. That splits what two elements cause together equally between them, and would add up to the first part if second order were exact. Here the shares add up to −0.214, which is far from it, so they are at best a rough guide to which element causes the anisotropy.", "Orbital moments are means over a site's atoms, projected on orthogonalised (Löwdin) atomic orbitals, in second variation, and positive where parallel to the atom's spin.", "As a magnet it has no easy axis, and so no magnetic hardness.", "The dipolar part is summed over the spin density of the run without spin–orbit coupling. It leaves out each atom's field on itself, taking an atom to be all the points that lie nearest to it.", "In its projected form, r²SCAN sees the spin density only along the direction that is being tested, so a tilt of the spins away from that direction has no exchange field. Symmetry lets the spins cant when they lie along some of these directions. The projected form leaves out the energy of that canting, which can exceed the whole anisotropy, and reverse its sign.", "The finest k-mesh has 4,725 points. The directions' energies are summed on it by tetrahedra, which have no smearing but converge more slowly with the k-mesh. The density, the spin and orbital moments and the elements' shares have a Gaussian smearing of 0.1 eV. The PAW data and the cutoff, of 627 eV, are the defaults of the DFT code."]}, "run_times": {"this_property": ["r²SCAN single point (19 atoms, 175 k-points, spin-polarised): 4.2 min on 8 vCPUs (Intel Xeon).", "NumPy and SciPy, dipolar sum over the spin density: 19 s on 8 vCPUs (Intel Xeon).", "r²SCAN single point with force-theorem magnetic anisotropy, continued from the converged state, 2 runs (19 atoms, 175 k-points, spin-polarised): 35 min (1,400-point k-mesh for the non-self-consistent bands) and 63 min (4,725-point k-mesh for the non-self-consistent bands) on 8 vCPUs (Intel Xeon).", "Together these used 14 vCPU-hours."]}}